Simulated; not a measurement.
{"formula": "AuVTe4", "space_group": "C2/m", "property": "band gap", "method": {"name": "HSE06, without phonons or spin–orbit coupling", "program": "dft", "known_error": "In our tests HSE06 left no gap in two magnets that are measured to have one of about 1 eV or more."}, "notes": ["The calculation keeps the crystal's symmetry, so it could miss a gap that needs orbitals or charges to order, or atoms to pair.", "The remaining notes are on the crystal's structure and ground state.", "r²SCAN+rVV10 can give a metal moments that are too large, or that the real one lacks, and can choose the wrong order."], "caution": "The crystal's structure or ground state is in some doubt; see the notes after the results.", "values": {"band_gap_eV": 0.0}, "structure": {"cell": {"a": 13.301, "b": 3.91, "c": 7.424, "beta": 123.31}, "sites": [["Au", "2a", 0, 0, 0], ["V", "2d", 0, 0.5, 0.5], ["Te", "4i", 0.1196, 0, 0.8076], ["Te", "4i", 0.3458, 0, 0.6396]], "relaxed_in": "r²SCAN+rVV10", "starting_structure": "a calculated one from the Alexandria database"}, "ground_state": {"method": "r²SCAN+rVV10", "program": "dft", "energy_above_hull_meV_per_atom": 72, "band_gap_eV": 0.0, "band_gap_with_spin_orbit_eV": 0.0, "magnetic_order": "antiferromagnetic"}, "notes_on_the_results": {"notes": ["The remaining notes are on the crystal's structure and ground state.", "Another structure of this formula, one built by analogy with a form of AuCrTe₄, in space group P2/m, lies 38 meV per atom below the crystal."]}, "run_times": {"this_property": ["HSE06 single point with band energies (12 atoms, 54 k-points, bands at 6 k-points, spin-polarised): 2.5 min on 16 vCPUs (Intel Xeon).", "HSE06 single point with band energies (12 atoms, 54 k-points, bands at 6 k-points, spin-polarised): 1.7 min on 32 vCPUs (Intel Xeon).", "PBEsol+U single point, 2 runs (12 atoms, 12 k-points, spin-polarised): 15 to 19 s each on 4 vCPUs (Intel Xeon).", "PBEsol+U search for the lowest filling of the orbitals (12 atoms, 12 k-points, spin-polarised, light settings): 2.3 min on 4 vCPUs (Intel Xeon).", "Together these used 1.8 vCPU-hours."]}}